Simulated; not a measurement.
{"material": "amorphous SiO₂/largely crystalline HfO₂ with an oxide layer of 75% Zr and 25% Sn", "family": "dipole layers between amorphous silica and largely crystalline hafnia", "design": {"dopant": "Zr", "codopant": "Sn", "share": 25}, "added_cations_1e14_per_cm2": {"Sn": 1.81, "Zr": 5.44}, "method": "Learned potentials made this structure. NEP89 quenched the two films, and PET-MAD relaxed them, and then, with every mass set to 25 u, melted the middle of the stack at 5000 K, held it at 3200 K for 4.5 ps, cooled it to 1400 K in 9 ps and then to 100 K, and relaxed it. r²SCAN at 500 eV (PAW, Γ point, dipole correction) then relaxed it for up to 12 steps, towards 0.12 eV/Å. Atoms tagged 0 stayed where the potentials put them, and those tagged 2 moved as one body. The undoped stacks' and crystalline oxides' values were calculated beforehand in the DFT code, with the same PAW files. A threshold shift is the vacuum step of a blank, which is the same stack with a layer of HfO₂, less this stack's.", "check_against_measurements": "This method missed its check: for six elements, differences between mean shifts were 0.32 V off, where 0.25 was allowed and predicting no change gives 0.44. That supports a large change's direction, and not its size. The other quantities are unchecked. No measured shift was compared for Sn. No measured shift was compared for Zr.", "limits": "There is no silicon channel, gate metal or fixed charge, and the layer was put at the interface by hand. The potentials have no explicit long-range electrostatics. PET-MAD's energies favour large dipoles more than r²SCAN's do, so it probably exaggerates differences between layers. The slab's free faces can set its gap. The melt's height is fixed by an assumed volume for each oxide, which the added thickness mostly repeats.", "note": "This is one small glass. Its step scatters from glass to glass by 0.6 to 1.2 V, depending on the layer, so only the mean of many is a prediction. A state's shares are as the DFT code divides it among the atoms, and another division would give other shares.", "zero_of_the_shifts": "The blank only adds HfO₂ to HfO₂, which should shift nothing, yet its vacuum step lies 0.26 ± 0.05 V from that of the stack with no layer, for an unknown cause. So the zero of these shifts is unsure by about that much, and those from the blank were mostly more negative than the measured ones. This layer's mean shift is negative from the blank and positive from the stack with no layer, so the calculation doesn't show which way it moves a threshold.", "threshold_shift_of_all_cells_V": {"mean": -0.15, "standard_error": 0.069, "cells": 124, "mean_from_the_stack_with_no_layer": 0.107}, "r2SCAN": {"vacuum_step_hafnia_less_silica_eV": -1.718, "slab_gap_eV": 3.4, "highest_filled_state_shares": {"Si": 0.0, "O": 0.95, "Hf": 0.03, "Zr": 0.01, "Sn": 0.0}, "lowest_empty_state_shares": {"Si": 0.01, "O": 0.45, "Hf": 0.16, "Zr": 0.23, "Sn": 0.16}, "threshold_shift_V": 1.097, "largest_force_left_eV_per_angstrom": 0.056, "dopants": {"Sn": {"effective_coordination_number": 4.42, "oxygen_bond_angstrom": 1.994, "share_of_its_oxygens_on_Si": 0.56, "share_of_its_oxygens_on_Hf": 0.33}, "Zr": {"effective_coordination_number": 5.25, "oxygen_bond_angstrom": 2.085, "share_of_its_oxygens_on_Si": 0.32, "share_of_its_oxygens_on_Hf": 0.68}}, "Si_O_Si_bridges": 39, "oxygens_on_one_Si": 18, "O_O_bonds": 0}, "structure_from_the_learned_potentials": {"cell_angstrom": [10.5, 10.5, 30.0], "elements": "Si O O Si Si O O O O Si O O O Si O Si O Si O O O O Si O Si Si Si Si O O Si O O O Si Si Si Si O O O O Si O O O Si O O O O O O O O Si O O O O O O O O O Si O Si O Si O Si O O O Hf O O Hf O Hf Hf Hf O O Hf Hf O Hf O O O Hf O Hf O O O O O Hf Hf O O Hf O Hf O O O O O O Hf Hf O O Hf O O O O O Hf O Hf O O O Hf O Hf O O O Hf Hf O O Hf O O O O Zr O O O O O O Zr O O O Sn Zr O O O Zr Zr O Zr O O Sn O", "tags": "011110101110101011011100011100110011010010000101001111111101111000100001212211212121211222211211112122212211112111122122121122222212211212112121111111111111111111111111", "positions_angstrom": [[6.169, 8.598, 8.862], [1.134, 9.949, 12.034], [2.714, 5.904, 14.17], [0.124, 8.687, 12.002], [5.85, 1.984, 14.425], [3.147, 6.063, 7.103], [3.502, 6.55, 11.37], [7.966, 6.501, 6.36], [5.284, 8.149, 10.141], [8.387, 9.681, 13.848], [0.945, 6.343, 16.204], [3.481, 0.656, 8.523], [6.105, 4.877, 17.939], [1.668, 5.991, 7.793], [6.008, 4.994, 12.295], [1.436, 3.488, 6.494], [3.123, 1.13, 12.057], [1.576, 2.73, 16.412], [7.749, 8.847, 9.054], [1.518, 3.871, 15.262], [5.473, 1.047, 10.52], [8.871, 3.786, 14.578], [9.06, 3.06, 6.84], [9.16, 4.525, 7.484], [2.323, 1.757, 8.711], [0.124, 3.826, 11.22], [4.526, 7.848, 11.527], [1.924, 6.418, 10.884], [2.502, 4.258, 5.481], [5.231, 5.897, 5.703], [8.62, 7.709, 9.858], [8.037, 6.14, 13.41], [0.892, 1.212, 9.232], [1.892, 6.64, 9.273], [6.907, 6.332, 12.246], [1.348, 5.45, 14.871], [6.396, 6.218, 6.847], [2.635, 10.202, 12.621], [6.425, 4.864, 7.784], [9.197, 1.808, 7.873], [0.071, 5.653, 13.911], [5.918, 7.503, 7.703], [6.14, 3.351, 7.207], [2.119, 2.193, 7.158], [5.834, 2.175, 8.277], [2.841, 2.728, 9.912], [3.899, 4.96, 6.13], [5.688, 7.416, 12.602], [10.445, 3.09, 5.899], [4.702, 3.563, 6.458], [3.678, 9.098, 12.032], [1.016, 2.652, 11.906], [1.212, 4.998, 11.041], [10.01, 3.268, 9.849], [1.11, 7.408, 11.86], [2.61, 2.561, 11.541], [6.664, 2.102, 13.048], [8.816, 1.016, 10.411], [7.493, 2.953, 6.325], [0.401, 9.721, 19.524], [7.693, 6.819, 10.887], [9.724, 8.562, 10.656], [4.999, 5.348, 15.685], [9.209, 6.753, 8.691], [0.376, 6.528, 6.873], [5.028, 0.92, 8.941], [9.658, 8.781, 13.31], [9.854, 1.72, 9.356], [5.696, 10.062, 8.441], [9.309, 6.097, 7.243], [1.32, 4.409, 7.854], [9.165, 4.966, 13.535], [7.436, 10.121, 22.701], [1.26, 3.513, 17.81], [2.182, 2.385, 24.467], [5.686, 3.757, 22.992], [7.68, 2.711, 18.952], [9.221, 8.371, 20.902], [3.938, 6.34, 24.094], [5.236, 10.362, 17.497], [2.186, 3.755, 22.994], [4.09, 10.058, 19.197], [9.185, 9.007, 22.994], [0.007, 1.627, 18.942], [5.689, 5.195, 24.518], [9.736, 3.488, 18.91], [0.699, 7.841, 20.396], [7.435, 7.595, 22.51], [0.438, 6.342, 24.094], [0.433, 7.594, 22.51], [9.186, 7.636, 24.467], [8.27, 6.352, 19.312], [0.601, 0.852, 20.638], [5.688, 10.445, 24.517], [7.051, 4.682, 19.771], [5.24, 0.56, 14.806], [6.54, 7.824, 17.959], [8.886, 3.926, 20.728], [2.183, 7.635, 24.469], [0.298, 1.714, 16.232], [2.185, 9.006, 22.996], [7.438, 6.342, 24.093], [3.931, 7.594, 22.511], [5.487, 8.835, 20.835], [0.436, 1.092, 24.092], [0.436, 10.119, 22.704], [10.388, 10.235, 17.59], [2.296, 3.608, 20.772], [9.181, 0.834, 21.109], [0.204, 5.287, 19.259], [0.432, 2.343, 22.508], [5.334, 0.991, 20.096], [8.862, 0.719, 14.222], [2.217, 4.794, 19.076], [7.368, 8.058, 20.101], [9.186, 10.445, 24.518], [3.93, 2.343, 22.508], [8.844, 2.096, 15.567], [0.438, 4.871, 22.704], [2.187, 10.444, 24.518], [2.318, 6.307, 20.468], [5.683, 2.386, 24.463], [9.081, 4.532, 17.35], [4.114, 7.189, 20.567], [2.189, 5.194, 24.519], [3.936, 1.092, 24.092], [9.183, 2.386, 24.463], [3.936, 4.87, 22.704], [5.684, 7.636, 24.466], [9.186, 3.757, 22.992], [0.887, 7.475, 18.44], [7.437, 1.093, 24.09], [3.935, 10.119, 22.704], [9.078, 8.531, 17.635], [2.633, 9.995, 17.74], [5.686, 9.007, 22.993], [3.991, 2.495, 20.361], [7.432, 2.346, 22.507], [5.731, 3.576, 20.872], [5.08, 3.645, 16.738], [9.187, 5.195, 24.518], [5.874, 6.284, 20.35], [7.437, 4.872, 22.702], [2.712, 0.921, 20.105], [7.425, 1.306, 20.371], [6.695, 2.46, 15.836], [3.938, 3.432, 18.555], [3.251, 5.923, 17.76], [7.635, 9.124, 15.183], [3.889, 8.187, 16.071], [2.349, 8.848, 20.93], [4.356, 4.895, 13.478], [7.455, 9.985, 19.346], [4.725, 3.162, 14.575], [2.667, 10.191, 14.226], [7.157, 0.956, 11.506], [9.671, 6.439, 17.785], [9.34, 4.295, 12.068], [7.415, 9.824, 12.535], [3.423, 3.729, 12.264], [4.992, 6.784, 17.198], [3.648, 10.489, 15.917], [0.797, 9.258, 16.181], [7.231, 9.586, 17.14], [8.606, 0.616, 17.044], [3.041, 1.997, 16.371], [2.092, 7.94, 16.933], [4.012, 8.057, 18.79]]}, "structure_after_r2SCAN": {"cell_angstrom": [10.5, 10.5, 30.0], "elements": "Si O O Si Si O O O O Si O O O Si O Si O Si O O O O Si O Si Si Si Si O O Si O O O Si Si Si Si O O O O Si O O O Si O O O O O O O O Si O O O O O O O O O Si O Si O Si O Si O O O Hf O O Hf O Hf Hf Hf O O Hf Hf O Hf O O O Hf O Hf O O O O O Hf Hf O O Hf O Hf O O O O O O Hf Hf O O Hf O O O O O Hf O Hf O O O Hf O Hf O O O Hf Hf O O Hf O O O O Zr O O O O O O Zr O O O Sn Zr O O O Zr Zr O Zr O O Sn O", "tags": "011110101110101011011100011100110011010010000101001111111101111000100001212211212121211222211211112122212211112111122122121122222212211212112121111111111111111111111111", "positions_angstrom": [[6.169, 8.598, 8.862], [1.227, 9.914, 12.012], [2.939, 6.013, 13.933], [0.233, 8.651, 11.901], [6.154, 2.01, 14.228], [3.147, 6.063, 7.103], [3.605, 6.489, 11.289], [7.966, 6.501, 6.36], [5.375, 8.116, 10.167], [8.499, 9.61, 13.667], [1.34, 6.313, 16.024], [3.481, 0.656, 8.523], [6.575, 4.941, 17.61], [1.668, 5.991, 7.793], [6.2, 4.941, 12.1], [1.436, 3.488, 6.494], [3.171, 1.098, 11.932], [1.937, 2.72, 16.078], [7.749, 8.847, 9.054], [1.898, 3.879, 14.941], [5.481, 1.026, 10.518], [9.109, 3.757, 14.466], [9.06, 3.06, 6.84], [9.16, 4.525, 7.484], [2.323, 1.757, 8.711], [0.202, 3.822, 11.184], [4.603, 7.786, 11.525], [2.016, 6.373, 10.856], [2.502, 4.258, 5.481], [5.231, 5.897, 5.703], [8.683, 7.756, 9.833], [8.121, 6.109, 13.434], [0.892, 1.212, 9.232], [1.892, 6.64, 9.273], [7.042, 6.306, 12.214], [1.618, 5.462, 14.644], [6.396, 6.218, 6.847], [2.737, 10.18, 12.549], [6.425, 4.864, 7.784], [9.197, 1.808, 7.873], [0.233, 5.683, 13.848], [5.918, 7.503, 7.703], [6.14, 3.351, 7.207], [2.119, 2.193, 7.158], [5.834, 2.175, 8.277], [2.853, 2.757, 9.876], [3.899, 4.96, 6.13], [5.731, 7.289, 12.618], [10.445, 3.09, 5.899], [4.702, 3.563, 6.458], [3.753, 9.044, 11.986], [1.074, 2.649, 11.906], [1.343, 4.94, 11.008], [10.027, 3.262, 9.845], [1.204, 7.368, 11.813], [2.668, 2.56, 11.506], [6.979, 2.166, 12.862], [8.868, 0.959, 10.381], [7.493, 2.953, 6.325], [0.948, 9.736, 19.306], [7.83, 6.893, 10.926], [9.866, 8.595, 10.531], [5.389, 5.408, 15.363], [9.209, 6.753, 8.691], [0.376, 6.528, 6.873], [5.028, 0.92, 8.941], [9.73, 8.657, 13.172], [9.854, 1.72, 9.356], [5.696, 10.062, 8.441], [9.309, 6.097, 7.243], [1.32, 4.409, 7.854], [9.319, 4.996, 13.484], [8.002, 10.101, 22.387], [1.695, 3.518, 17.483], [2.748, 2.365, 24.153], [6.252, 3.737, 22.678], [8.175, 2.698, 18.592], [9.772, 8.365, 20.606], [4.504, 6.32, 23.78], [5.648, 10.337, 17.281], [2.752, 3.735, 22.68], [4.519, 9.994, 19.02], [9.751, 8.987, 22.68], [0.509, 1.602, 18.619], [6.254, 5.175, 24.204], [10.234, 3.475, 18.558], [1.257, 7.861, 20.108], [8.0, 7.575, 22.196], [1.004, 6.322, 23.78], [0.999, 7.574, 22.196], [9.751, 7.616, 24.154], [8.78, 6.336, 19.099], [1.094, 0.92, 20.344], [6.253, 10.425, 24.203], [7.572, 4.68, 19.401], [5.554, 0.564, 14.507], [7.026, 7.807, 17.734], [9.41, 3.845, 20.398], [2.749, 7.615, 24.156], [0.641, 1.745, 15.892], [2.751, 8.986, 22.682], [8.003, 6.322, 23.78], [4.496, 7.574, 22.197], [5.996, 8.794, 20.517], [1.002, 1.072, 23.778], [1.002, 10.099, 22.39], [10.817, 10.172, 17.377], [2.827, 3.58, 20.469], [9.685, 0.838, 20.822], [0.696, 5.258, 18.96], [0.998, 2.323, 22.194], [5.827, 0.941, 19.819], [9.063, 0.635, 13.934], [2.7, 4.771, 18.766], [7.912, 8.056, 19.82], [9.752, 10.425, 24.204], [4.495, 2.323, 22.194], [9.175, 1.987, 15.293], [1.003, 4.851, 22.391], [2.752, 10.424, 24.204], [2.843, 6.27, 20.154], [6.249, 2.366, 24.149], [9.482, 4.602, 17.111], [4.651, 7.122, 20.266], [2.754, 5.174, 24.205], [4.502, 1.072, 23.778], [9.749, 2.366, 24.15], [4.502, 4.85, 22.39], [6.249, 7.616, 24.152], [9.752, 3.737, 22.678], [1.385, 7.476, 18.18], [8.002, 1.073, 23.777], [4.501, 10.099, 22.39], [9.518, 8.522, 17.489], [3.062, 9.907, 17.508], [6.251, 8.987, 22.679], [4.532, 2.471, 20.058], [7.997, 2.326, 22.193], [6.312, 3.506, 20.546], [5.499, 3.724, 16.47], [9.753, 5.175, 24.204], [6.395, 6.211, 20.093], [8.003, 4.852, 22.388], [3.212, 0.917, 19.842], [7.932, 1.371, 20.093], [7.017, 2.411, 15.635], [4.43, 3.407, 18.261], [3.753, 5.85, 17.435], [7.808, 9.097, 15.038], [4.306, 8.19, 15.766], [2.982, 8.818, 20.59], [4.569, 4.917, 13.305], [7.954, 10.01, 19.118], [5.044, 3.188, 14.399], [2.879, 10.207, 14.141], [7.206, 0.874, 11.405], [10.134, 6.458, 17.542], [9.444, 4.407, 11.987], [7.463, 9.719, 12.401], [3.54, 3.685, 12.221], [5.455, 6.845, 16.882], [4.04, 10.498, 15.704], [1.15, 9.188, 15.94], [7.599, 9.624, 16.992], [9.044, 0.57, 16.788], [3.362, 1.943, 16.093], [2.522, 7.928, 16.618], [4.518, 7.985, 18.488]]}, "run_times": ["melt and quench of 2 cells with the learned potential PET-MAD, 64 runs (168 atoms): 4,384 to 7,392 s each on 4 vCPUs (AMD EPYC).", "r²SCAN relaxation, 128 runs (168 atoms): 112 to 1,447 s each on 16 vCPUs (AMD EPYC, Intel Xeon).", "HSE06 single point, 4 runs (168 atoms): 461 to 690 s each on 16 vCPUs (AMD EPYC, Intel Xeon)."]}